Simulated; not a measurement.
{"formula": "BaMg4Au2", "space_group": "P4_2/mnm", "property": "electric field gradients and quadrupole couplings", "method": {"name": "r²SCAN", "program": "dft", "known_error": "These runs use's own PAW data, which differ from the ground state's."}, "notes": ["The gradients are for atoms at rest. Vzz is the tensor's principal value of largest size. A coupling is the size of eQVzz/h, for the isotope's tabulated quadrupole moment Q (Stone, IAEA, INDC(NDS)-0833, 2021).", "Spin–orbit coupling is left out, which can move the gradients at and beside Au. In our tests it moved some heavy elements' by next to nothing, and Bi's in Bi₂Se₃ by over half."], "caution": "Some of these results are doubtful; see the notes after them.", "structure": {"cell": {"a": 8.643, "c": 4.482}, "sites": [["Ba", "2a", 0, 0, 0], ["Mg", "8i", 0.1601, 0.5869, 0], ["Au", "4f", 0.2792, 0.2792, 0]], "relaxed_in": "r²SCAN", "starting_structure": "a calculated one, made by putting other elements into a structure from the Materials Project or the Crystallography Open Database and relaxing it with the learned potential PET-OMat"}, "values": {"sites": {"Ba": {"Vzz_1e21_V_per_m2": -3.41, "asymmetry": 0.14, "isotope": "137Ba", "quadrupole_coupling_size_MHz": 19.5, "highest_NQR_line_MHz": 9.77}, "Mg": {"Vzz_1e21_V_per_m2": 1.06, "asymmetry": 0.71, "isotope": "25Mg", "quadrupole_coupling_size_MHz": 5.09, "highest_NQR_line_MHz": 1.41}, "Au": {"Vzz_1e21_V_per_m2": 19.5, "asymmetry": 0.39, "Vzz_axis": "at right angles to c", "isotope": "197Au", "quadrupole_coupling_size_MHz": 258, "highest_NQR_line_MHz": 132}}}, "ground_state": {"method": "r²SCAN", "program": "dft", "energy_above_hull_meV_per_atom": 0, "magnetic_order": "none"}, "notes_on_the_results": {"notes": ["By Löwdin's projections in the DFT code, Au's d orbitals hold 9.79 electrons, and dxy + dx²−y² − (dxz + dyz)/2 − dz² is 0.00, with z along the axis of Vzz. These counts move charge from anions to cations, so they compare only between sites with like neighbours, and to about 0.03 electron. A positive imbalance makes Vzz more positive, but uneven p orbitals, which aren't counted, often outweigh it.", "The gradient at Au is less sure than the known error says. Those of linear gold(I) were 11 to 38% too small, and those of square-planar gold(III) up to 1.9 mm/s off, most of all where the measured one is near zero.", "At Ba and Mg, a coarser mesh of k-points may change the gradient by up to a quarter, or by 0.04 × 10²¹ V/m² where it is small."]}, "run_times": {"this_property": ["r²SCAN single point with electric field gradients (14 atoms, 576 k-points): 98 s on 4 vCPUs (Intel Xeon).", "r²SCAN single point with electric field gradients on a coarser k-mesh as a check (14 atoms, 252 k-points): 47 s on 4 vCPUs (Intel Xeon).", "r²SCAN single point (14 atoms, 252 k-points): 39 s on 4 vCPUs (AMD EPYC).", "Together these used 12 vCPU-minutes."]}}